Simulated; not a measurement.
{"material": "amorphous La₆₀Ti₃₅Si₅ oxide", "nominal_atomic_percent": {"La": 22.22, "O": 62.96, "Si": 1.85, "Ti": 12.96}, "how_its_cells_were_made": "The learned potential PET-MAD-S 1.6 cooled 6 melts of about 99 atoms (starting temperature 3500 to 4200 K) at 81 to 230 K/ps, with its pressure corrected to DFT's, to 45% of their starting temperature, and then to 300 K in a few ps. VASP, in r²SCAN+rVV10 without spin, then relaxed each glass's atoms and volume at 0 K. Springs kept the hot anions from pairing. So fast a quench leaves more disorder than a real glass has, and the composition may really crystallise or unmix.", "cell": "Number 1 of 6. One cell's values scatter about the glass's.", "atoms_in_the_cell": {"La": 22, "O": 63, "Si": 2, "Ti": 13}, "structure": {"method": "A learned potential's quench, last relaxed in r²SCAN+rVV10 by our DFT code.", "cubic_cell_side_angstrom": 11.216, "positions_angstrom": {"La": [[0.6, 3.3, 1.92], [8.38, 9.99, 8.88], [10.43, 8.79, 0.16], [6.91, 7.17, 5.96], [7.59, 2.13, 9.16], [4.76, 10.29, 10.41], [5.02, 2.95, 6.07], [10.83, 0.16, 2.65], [5.01, 0.82, 2.63], [7.47, 9.04, 2.51], [10.7, 1.48, 6.38], [10.12, 6.37, 8.24], [1.33, 9.16, 8.16], [2.29, 4.7, 7.18], [8.56, 4.64, 0.82], [4.61, 10.36, 6.15], [8.07, 2.13, 4.02], [4.97, 6.85, 1.12], [10.66, 8.71, 5.01], [1.93, 6.31, 10.66], [2.57, 9.33, 1.96], [3.74, 3.05, 10.82]], "O": [[9.62, 11.13, 4.79], [10.78, 5.31, 1.36], [0.93, 7.62, 1.16], [9.79, 3.43, 7.75], [0.77, 2.26, 10.97], [9.64, 3.59, 5.14], [6.65, 0.09, 4.86], [8.97, 0.22, 11.15], [3.93, 9.23, 8.21], [6.89, 9.49, 6.93], [9.82, 9.39, 2.43], [7.32, 2.4, 0.39], [2.07, 2.45, 6.21], [8.73, 0.28, 7.22], [8.46, 7.32, 0.95], [2.66, 2.93, 8.76], [0.61, 4.8, 9.16], [4.19, 1.0, 0.49], [4.33, 5.45, 10.36], [1.77, 8.22, 6.05], [5.67, 3.34, 9.38], [10.2, 8.53, 7.23], [3.6, 9.31, 4.22], [2.59, 6.82, 8.36], [3.63, 4.67, 4.87], [7.92, 4.33, 2.97], [4.18, 1.0, 7.52], [6.52, 8.57, 11.03], [0.98, 5.07, 3.64], [1.23, 8.04, 3.61], [4.46, 7.58, 6.0], [8.16, 8.83, 4.77], [4.92, 4.69, 2.28], [7.36, 2.57, 6.56], [8.64, 7.69, 9.62], [0.27, 7.6, 9.68], [3.97, 1.04, 4.8], [5.94, 2.82, 3.89], [7.52, 0.43, 2.2], [3.29, 6.72, 2.99], [0.34, 1.94, 4.1], [5.11, 9.77, 1.89], [10.86, 10.36, 9.52], [2.31, 0.04, 9.47], [6.68, 4.84, 5.45], [9.51, 3.4, 10.33], [2.75, 2.79, 3.05], [1.49, 11.19, 6.75], [9.48, 2.08, 1.86], [7.57, 4.91, 8.19], [1.94, 0.11, 3.22], [10.15, 6.67, 3.75], [4.61, 5.07, 7.57], [5.9, 7.11, 8.44], [0.82, 10.65, 0.67], [6.88, 5.9, 10.75], [6.41, 6.74, 3.39], [0.28, 1.56, 8.6], [2.42, 4.63, 1.19], [9.02, 5.93, 6.08], [0.33, 5.66, 6.3], [3.45, 8.2, 0.04], [6.58, 0.08, 9.44]], "Si": [[8.3, 1.25, 0.98], [7.57, 7.37, 10.79]], "Ti": [[11.03, 3.18, 9.43], [2.89, 7.79, 4.71], [8.3, 4.13, 6.72], [2.21, 1.59, 4.33], [5.68, 5.18, 9.07], [4.22, 7.45, 7.84], [7.96, 10.48, 5.75], [10.44, 5.25, 4.98], [0.73, 0.42, 10.28], [0.39, 6.52, 2.62], [6.34, 4.87, 3.62], [3.24, 4.8, 3.12], [2.43, 1.3, 7.8]]}}, "density": {"method": "The volume that VASP's r²SCAN+rVV10 gave after the learned potential's quench.", "known_error": "It was 4% from the measured density (root mean square) in 45 oxide glasses and dense films.", "g_per_cm3": 5.58}, "thermal_conductivity": {"method": "Calculated by the harmonic theory of Allen and Feldman, in r²SCAN+rVV10 without spin, by our plane-wave PAW DFT code. That relaxed the cell's atoms again at its volume, to 0.003 eV/Å, and found its force constants by perturbation theory, at 500 eV and Γ. They were interpolated to 4×4×4 wavevectors, with the long-ranged forces of the Born charges. A mode's diffusivity sums its couplings to the others by the heat flux, and we gave that sum's delta function a Gaussian's standard deviation of 0.97 meV, which is four spacings of the lower half of the modes. The modes have Bose–Einstein statistics, and the structure is frozen at every temperature. Anharmonicity, the long free paths of sound waves, any electrons' heat and a film's interfaces are left out.", "known_error": "It usually reads low, and it failed its check on films. For about 55 bulk oxide glasses at room temperature, it gave a median 0.8 of the measured value, and 0.65 to 1.1 for eight in ten. About a quarter of those were measured as diffusivities, which we multiplied by our own heat capacities. For 19 oxide and nitride films the median was 0.8 too, but that range was 0.5 to 1.6, and it predicted the changes between one laboratory's films no better than assuming none. In–Zn and In–Ga–Zn oxides read 0.45 to 0.75, and no oxide of Hf or Zr could be checked. Other temperatures are nearly unchecked, and the cold values can be much lower still, as Si₃N₄'s was at 100 K.", "at_300_k_w_per_m_k": 0.785, "along_x_y_and_z_at_300_k_w_per_m_k": [0.785, 0.787, 0.782], "by_temperature_w_per_m_k": {"100 K": 0.414, "150 K": 0.557, "200 K": 0.661, "250 K": 0.733, "300 K": 0.785, "400 K": 0.848, "500 K": 0.883, "600 K": 0.904}}, "dielectric_response": {"method": "Perturbation theory in r²SCAN+rVV10 by our DFT code, on a shifted 2×2×2 mesh, with the ions' part from the harmonic modes at Γ. One soft mode can dominate that part in a cell.", "known_error": "These weren't themselves checked against measurements. In 356 oxide cells both constants were a median 2% above those of a method in VASP, whose static constant erred by about 25% against measured oxides. That one was 1.6 to 1.8 times too high for five of nine films with much La or Zr, and only 0.4 to 0.6 of the four highest measured constants, those of Nb₂O₅, SrTa₂O₆, LaLuO₃ and a bismuth borate.", "electronic_dielectric_constant": 4.5, "static_dielectric_constant": 28.8, "mean_born_charges_e": {"La": 4.26, "O": -2.52, "Si": 3.13, "Ti": 4.5}}, "notes_on_the_results": {"remarks": ["1 of the 6 melts showed Bragg peaks at first, and ended amorphous only when cooled again, faster."]}, "run_times": ["r²SCAN+rVV10 relaxation, perturbation theory with a field and Allen–Feldman sums in our DFT code (100 atoms): 628 s on 16 vCPUs (AMD EPYC)."]}